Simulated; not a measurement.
{"formula": "In3UCl7", "space_group": "Cm", "property": "refractive index and optical absorption", "method": {"name": "r²SCAN+U by independent particles, moved to HSE06's gap, without excitons, local fields, phonons or spin–orbit coupling", "program": "dft", "known_error": "We have no test on magnets, and in our tests on 54 other crystals with direct gaps over 1.2 eV, it missed the refractive index measured below the gap by 3% on average."}, "notes": ["In a magnet one shift for all transitions is crude, and those within an ion's own shell, which colour many such crystals, are missing. With uranium, spin–orbit coupling could lower the edge by anything from almost nothing to about 1.2 eV, and no value from this spectrum is corrected for that. If p, d or f levels of uranium form a band edge, spin–orbit coupling mixes them, which can brighten a weak or forbidden transition, though not one that parity forbids. r²SCAN+U misplaces the f levels of uranium, so the transitions from or to them are unreliable.", "Spin–orbit coupling, which is left out, splits a partly filled f shell, and may change the gap and this spectrum markedly.", "The onsets share the error of HSE06's gap. We have no test on such magnets, and in our tests on four magnetic dioxides of actinides HSE06 missed the measured gap by 0.3 eV on average.", "The remaining notes are on the crystal's structure and ground state.", "The ground state's moments on uranium are the spins alone, without the orbital moments that spin–orbit coupling brings. The real moments on uranium, and their order, may be quite different, or they may vanish.", "In our tests on UO₂, CeO₂ and CeF₃, the gap in r²SCAN+U was about 1 to 3 eV too narrow (against the measured gaps in Chen and Kaltsoyannis, J. Phys. Chem. C 126, 11426, 2022; Lukens et al., Chemical Science, 2023; and Itoh et al., Journal of Luminescence, 2009).", "r²SCAN+U can choose the wrong magnetic order, or give one to a crystal that really has none."], "caution": "The crystal's structure or ground state is in some doubt; see the notes after the results.", "structure": {"cell": {"a": 11.015, "b": 9.301, "c": 8.614, "beta": 126.89}, "sites": [["In", "2a", 0, 0, 0], ["In", "4b", 0.1092, 0.2041, 0.6061], ["U", "2a", 0.5757, 0, 0.1572], ["Cl", "2a", 0.3033, 0, 0.0663], ["Cl", "2a", 0.6443, 0, 0.5422], ["Cl", "2a", 0.8302, 0, 0.1971], ["Cl", "4b", 0.1689, 0.2304, 0.3171], ["Cl", "4b", 0.4483, 0.1797, 0.8456]], "relaxed_in": "r²SCAN+U (U = 1 eV on uranium)", "starting_structure": "a calculated one from the Alexandria database"}, "values": {"refractive_index_at_long_wavelengths": 2.0, "electronic_permittivity": 3.98, "refractive_index_at_589_nm": 2.12, "refractive_index_at_589_nm_by_polarisation": {"nearly perpendicular to the ab plane": 2.03, "at 6° from a": 2.14, "along b": 2.17}, "birefringence_at_long_wavelengths": 0.099, "birefringence_at_589_nm": 0.141, "abbe_number": null, "onset_of_direct_absorption_at_1_per_μm_eV": 2.49, "onset_above_band_gap_eV": 0.4, "onset_of_direct_absorption_at_10_per_μm_eV": 3.67, "direct_absorption_at_589_nm_per_μm": 0, "efficiency_of_an_ideal_solar_cell_0.5_μm_thick_by_direct_absorption_percent": 10.9}, "ground_state": {"method": "r²SCAN+U", "program": "dft", "energy_above_hull_meV_per_atom": 61, "magnetic_order": "ferromagnetic", "kind_of_order_is_decided_in_this_method": false}, "notes_on_the_results": {"notes": ["Every transition is moved up by 1.04 eV, which makes the least direct gap 2.19 eV, as in HSE06. The band gap in HSE06 is 2.09 eV, and without phonons nothing is absorbed between the two.", "The transition across r²SCAN+U's least direct gap, at Γ, is forbidden or nearly so: its Kane energy 2|p|²/m is under 0.01 eV. The first transition at that point whose mean Kane energy is 1 eV or more lies 2.04 eV higher.", "The polarisations' onsets lie close together: their spread, from where one reaches 1 per μm to where all do, is 0.06 eV.", "Up to 9 eV, the mean ε₂, smoothed by 0.1 eV, has peaks of 0.87 at 2.8 eV, 1.3 at 3.8 eV, 4.3 at 5.6 eV and 4.8 at 7.3 eV.", "The mean index rises by 0.2139 from 656 to 486 nm, for an Abbe number of 5.2, which doesn't count, since the crystal absorbs at or near those wavelengths.", "Sunlight (AM1.5G) offers 12.8 mA/cm² above the band gap of 2.09 eV, of which a film 500 nm thick on a mirror, with no reflection at its front, absorbs 6.7 by direct transitions. With only the radiative loss of a perfect absorber with that gap, a film's efficiency would be 10.9%.", "The remaining notes are on the crystal's structure and ground state.", "The magnetic order is undecided, since the lowest states are too close to rank with confidence. The spins lie 7.2 Å or more apart and hardly couple, so they would be paramagnetic at all but the lowest temperatures.", "The gap depends on the order: in r²SCAN+U and on the same k-points, another state, with opposed spins and no net moment, has a gap that is 0.14 eV wider."]}, "run_times": {"this_property": ["HSE06 single point with band energies, 2 runs (11 atoms, 3×3×3 k-mesh, bands at 5 k-points, spin-polarised): 5.8 to 7.2 min each on 16 vCPUs (Intel Xeon).", "PBEsol+U single point, 2 runs (11 atoms, 2×2×2 k-mesh, spin-polarised): 19 to 34 s each on 4 vCPUs (Intel Xeon).", "PBEsol+U search for the lowest filling of the orbitals (11 atoms, 2×2×2 k-mesh, spin-polarised, light settings): 85 s on 4 vCPUs (Intel Xeon).", "r²SCAN+U single point with independent-particle optics, 2 runs (11 atoms, 128 k-points, spin-polarised): 2.5 min (1 k-point for the optics, 31 empty bands) and 16 min (74 empty bands, k·p interpolation between the k-points) on 16 vCPUs (Intel Xeon).", "Together these used 8.5 vCPU-hours."]}}